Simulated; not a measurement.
{"formula": "Ti(CO3)2", "space_group": "P2_1/c", "property": "surface energy and band edges", "of": {"face": "(0 1 0)", "termination": "half a plane of O, with C at 1.17 Å, half a plane of O at 1.35 Å, O at 2.13 Å, Ti at 2.72 Å, O at 3.31 Å and 2 O at 4.05 Å beneath it as cut"}, "method": {"name": "r²SCAN on a slab", "program": "dft"}, "notes": ["The cut isn't flat, but goes round some atoms.", "The cut breaks 7.7 Ti–O (1.91 Å) bonds per nm², for the two new faces together.", "The slab is bare and stoichiometric. A learned potential (PET-OMat) chose its cut and starting positions, from which r²SCAN relaxed it.", "The remaining notes are on the crystal's structure and ground state.", "The gap in r²SCAN is typically 20 to 30% too narrow, by our tests."], "caution": "Some of these results are doubtful; see the notes after them.", "structure": {"cell": {"a": 4.716, "b": 8.043, "c": 6.383, "beta": 120.23}, "sites": [["Ti", "2a", 0, 0, 0], ["C", "4e", 0.3687, 0.1926, 0.7989], ["O", "4e", 0.2077, 0.0734, 0.8235], ["O", "4e", 0.2385, 0.1622, 0.2451], ["O", "4e", 0.3503, 0.6704, 0.6759]], "relaxed_in": "r²SCAN", "starting_structure": "a calculated one from the Open Quantum Materials Database", "slab": {"atoms": 36, "thickness_A": 16.1, "surface_cell": {"a": 4.72, "b": 5.72, "gamma": 74.8}}}, "values": {"surface_energy_J_per_m2": null, "ionisation_energy_eV": null, "electron_affinity_eV": null}, "ground_state": {"method": "r²SCAN", "program": "dft", "energy_above_hull_meV_per_atom": 47, "magnetic_order": "none"}, "notes_on_the_results": {"notes": ["More than 3.5 Å below the face, neighbouring atoms move 0.7 Å against each other as the slab relaxes, so it may no longer be a piece of this crystal. So its figures are unreliable, and none is given as a value."], "on_the_method": {"known_error": "None applies, since it gives no value."}}, "run_times": {"this_property": ["The learned potential PET-OMat, first guess at the structure, which DFT may not use (18 atoms): 14 s on 4 vCPUs (AMD EPYC).", "The learned potential PET-OMat, screening and relaxations of candidate slabs, 3 runs (at most 128 atoms): from 5.5 min (1 face) to 13 min (13 faces) on 16 vCPUs, summing to 24 min.", "r²SCAN single point, 11 runs: from 10 s (54 atoms, 6 k-points, cell with vacuum) to 96 s (54 atoms, 84 k-points, cell with vacuum) on 16 vCPUs (AMD EPYC), summing to 5.0 min.", "r²SCAN single point, 4 runs: from 11 s (18 atoms, 60 k-points) to 23 s (36 atoms, 6 k-points, cell with vacuum) on 4 vCPUs (AMD EPYC), summing to 66 s.", "r²SCAN single point, 5 runs: from 7 s (18 atoms, 90 k-points) to 87 s (54 atoms, 15 k-points, cell with vacuum) on 4 vCPUs, summing to 3.0 min.", "r²SCAN relaxation in a fixed cell, 3 runs (8 k-points, cell with vacuum): from 57 s (36 atoms, 10 steps) to 2.7 min (36 atoms, 11 steps) on 4 vCPUs, summing to 4.6 min.", "r²SCAN relaxation in a fixed cell, 6 runs (cell with vacuum): from 27 s (36 atoms, 12 k-points, 9 steps) to 44 s (90 atoms, 8 k-points, 9 steps) on 16 vCPUs (AMD EPYC), summing to 3.6 min.", "r²SCAN single point with band energies, 4 runs (cell with vacuum): from 32 s (54 atoms, 15 k-points, bands at 22 k-points) to 73 s (90 atoms, 15 k-points, bands at 22 k-points) on 16 vCPUs (AMD EPYC), summing to 3.2 min.", "r²SCAN single point with band energies, 2 runs (18 atoms, 40 k-points, bands at 1 k-point): 9 to 10 s each on 4 vCPUs (AMD EPYC).", "HSE06 single point with band energies (18 atoms, 40 k-points, bands at 3 k-points): 20 s on 16 vCPUs (AMD EPYC).", "HSE06 single point, 4 runs (cell with vacuum): from 29 s (36 atoms, 6 k-points) to 49 s (54 atoms, 6 k-points) on 16 vCPUs (AMD EPYC), summing to 2.5 min.", "Together these used 11 vCPU-hours.", "These runs were for 5 cuts of its faces together."]}}